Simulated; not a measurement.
{"formula": "Mg4NiZn", "space_group": "I4/mcm", "property": "electric field gradients and quadrupole couplings", "method": {"name": "r²SCAN", "program": "dft", "known_error": "In our tests on 74 crystals, 83 quadrupole couplings of various elements lay typically 10% from the measured ones, and within 25% four times in five, though small ones can be far off."}, "notes": ["The gradients are for atoms at rest. Vzz is the tensor's principal value of largest size. A coupling is the size of eQVzz/h, for the isotope's tabulated quadrupole moment Q (Stone, IAEA, INDC(NDS)-0833, 2021)."], "caution": "Some of these results are doubtful; see the notes after them.", "structure": {"cell": {"a": 6.376, "c": 10.865}, "sites": [["Mg", "16l", 0.1727, 0.6727, 0.1371], ["Ni", "4a", 0, 0, 0.25], ["Zn", "4c", 0, 0, 0]], "relaxed_in": "r²SCAN", "starting_structure": "a calculated one from the Alexandria database"}, "values": {"sites": {"Mg": {"Vzz_1e21_V_per_m2": 1.71, "asymmetry": 0.82, "isotope": "25Mg", "quadrupole_coupling_size_MHz": 8.21, "highest_NQR_line_MHz": 2.24}, "Ni": {"Vzz_1e21_V_per_m2": null}, "Zn": {"Vzz_1e21_V_per_m2": -4.97, "asymmetry": 0.0, "Vzz_axis": "along c (towards a neighbouring Ni)", "isotope": "67Zn", "quadrupole_coupling_size_MHz": 14.7, "highest_NQR_line_MHz": 4.4}}}, "ground_state": {"method": "r²SCAN", "program": "dft", "energy_above_hull_meV_per_atom": 69, "magnetic_order": "none"}, "notes_on_the_results": {"notes": ["In 10²¹ V/m², Vzz comes out as −0.01 (asymmetry 0.00) at Ni. That isn't given as a value, since it changes much with the k-points.", "At Mg, a coarser mesh of k-points may change the gradient by up to a quarter, or by 0.04 × 10²¹ V/m² where it is small.", "Where the asymmetry is near 1, Vzz's sign and axis say little."]}, "run_times": {"this_property": ["r²SCAN single point with electric field gradients (12 atoms, 800 k-points): 11 s on 16 vCPUs (AMD EPYC).", "r²SCAN single point with electric field gradients (12 atoms, 432 k-points): 20 s on 4 vCPUs (AMD EPYC).", "Together these used 4.3 vCPU-minutes."]}}